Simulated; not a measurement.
{"formula": "FeRuRh6", "space_group": "P4/mmm", "property": "magnetocrystalline anisotropy and orbital moments", "method": {"name": "r²SCAN with spin–orbit coupling, in the projected form, by second variation, summed by tetrahedra", "program": "dft", "known_error": "On 20 ferromagnetic metals in our tests, given their measured structures and orders, it had the measured easy direction for 16 and the anisotropy constant within a factor of two for 10, but another order can reverse its sign. r²SCAN has no unique form for spins that can tilt. On 60 random magnets with small cells, in the DFT code but with smearing, older PAW data and coarser k-meshes, the spin–orbit part in its multicollinear form, which we trust less, differed from the projected form's by a median of 21%, and had the other sign for 6. In the projected form, second variation came within 10% of self-consistent runs for 56 of the 58 of those that had both."}, "notes": ["The anisotropy is for 0 K, and includes the dipolar energy. We haven't tested the orbital moments against measurements.", "The remaining notes are on the crystal's structure and ground state.", "r²SCAN puts the magnetic metals Cr, Fe and Co too low in energy beside many of their compounds, so one that has been made can seem unstable, most of all where that element is among its competing phases.", "A non-collinear magnetic order, of which none was calculated, may be lower.", "r²SCAN can give a metal moments that are too large, or that the real one lacks, and can choose the wrong order."], "values": {"anisotropy_constant_MJ_per_m3": 0.37, "anisotropy_energy_meV_per_magnetic_atom": 0.25, "easy_axis": "c", "direction_is_clear_of_the_k_point_error": true, "orbital_moments_μB": {"spins along c": {"Fe": 0.056}, "spins along a": {"Fe": 0.062}}}, "structure": {"cell": {"a": 5.353, "c": 3.786}, "sites": [["Fe", "1a", 0, 0, 0], ["Ru", "1c", 0.5, 0.5, 0], ["Rh", "2f", 0, 0.5, 0], ["Rh", "4k", 0.251, 0.251, 0.5]], "relaxed_in": "r²SCAN", "starting_structure": "a calculated one from the Alexandria database"}, "ground_state": {"method": "r²SCAN", "program": "dft", "energy_above_hull_meV_per_atom": 20, "magnetic_order": "antiferromagnetic"}, "notes_on_the_results": {"notes": ["In the calculated order, spins are opposed in all of the Fe–Fe pairs at 3.79 Å and in all at 5.35 Å. The real crystal's pattern can be another.", "Spin–orbit coupling is added to the collinear state by second variation. In r²SCAN the spin moments within atomic spheres are Fe ±3.39 μB.", "The easy axis is c. Spins at right angles to it, along a, cost 0.250 meV per magnetic atom more, so K = 0.369 MJ/m³, to within about 0.092 from the k-points and how they are summed.", "In meV per magnetic atom, the energy along a less that along c is made of +0.143 from spin–orbit coupling in second variation with smearing, +0.125 from removing the smearing and −0.018 from the dipolar fields between the atoms (without a sample's shape). Half the change in each element's spin–orbit energy is Fe +0.020, Ru −0.022, Rh +0.149. That splits what two elements cause together equally between them, and would add up to the first part if second order were exact. The shares leave out what removing the smearing adds, so they are at best a rough guide to which element causes the anisotropy.", "Orbital moments are means over a site's atoms, projected on orthogonalised (Löwdin) atomic orbitals, in second variation, and positive where parallel to the atom's spin.", "The dipolar part is summed over the spin density of the run without spin–orbit coupling. It leaves out each atom's field on itself, taking an atom to be all the points that lie nearest to it.", "In its projected form, r²SCAN sees the spin density only along the direction that is being tested, so a tilt of the spins away from that direction has no exchange field.", "The finest k-mesh has 5,832 points. The directions' energies are summed on it by tetrahedra, which have no smearing but converge more slowly with the k-mesh. The density, the spin and orbital moments and the elements' shares have a Gaussian smearing of 0.1 eV. The PAW data and the cutoff, of 561 eV, are the defaults of the DFT code."]}, "run_times": {"this_property": ["r²SCAN single point (16 atoms, 6×6×6 k-mesh, spin-polarised): 30 s on 8 vCPUs (Intel Xeon).", "NumPy and SciPy, dipolar sum over the spin density: 7 s on 8 vCPUs (Intel Xeon).", "r²SCAN single point with force-theorem magnetic anisotropy, continued from the converged state, 2 runs (16 atoms, 6×6×6 k-mesh, spin-polarised): 4.4 min (12×12×12 k-mesh for the non-self-consistent bands) and 10 min (18×18×18 k-mesh for the non-self-consistent bands) on 8 vCPUs (Intel Xeon).", "Together these used 2.0 vCPU-hours."]}}